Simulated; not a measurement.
{"formula": "Eu2OsH6", "space_group": "Fm-3m", "property": "Bader charges", "method": {"name": "r²SCAN, with Bader's analysis of the density", "program": "our DFT code", "known_error": "In our tests on over 100 crystals, our DFT code's and VASP's mean charges of an element differed by 0.01 e in the median, and by about 0.3 e at most, in perchlorates, where our DFT code's match a calculation with all the electrons."}, "notes": ["A Bader charge is not an oxidation state: in a salt it's usually smaller, and in an alloy it also counts how the atoms share the space.", "Our own script averages the atoms' charges, and gives any maximum of the density on a bond between two like atoms of a non-metal or metalloid to those atoms.", "The values leave out spin–orbit coupling.", "The remaining notes are on the crystal's structure and ground state.", "r²SCAN can make the volume of a compound of divalent Eu 5% too small.", "r²SCAN puts europium's filled 4f states too high, so the real gap may be much wider than r²SCAN's.", "The ground state's two gaps alone don't show whether spin–orbit coupling has inverted the bands.", "With spin–orbit coupling a gap in r²SCAN is usually too narrow, unless the bands are inverted, so it needn't be nearer the real one than the gap without.", "r²SCAN can choose the wrong magnetic order, or give one to a crystal that really has none."], "values": {"mean_charges_e": {"Eu": 1.45, "Os": 0.0, "H": -0.48}, "mean_basin_volumes_Å3": {"Eu": 19.5, "Os": 18.1, "H": 8.1}}, "structure": {"cell": {"a": 7.501}, "sites": [["Eu", "8c", 0.25, 0.25, 0.25], ["Os", "4a", 0, 0, 0], ["H", "24e", 0.2302, 0, 0]], "relaxed_in": "r²SCAN", "starting_structure": "a calculated one, made by putting other elements into a structure from the Materials Project or the Crystallography Open Database and relaxing it with the learned potential PET-OMat"}, "ground_state": {"method": "r²SCAN", "program": "our DFT code", "energy_above_hull_meV_per_atom": 0, "magnetic_order": "ferromagnetic"}, "run_times": {"this_property": ["Our DFT code, r²SCAN single point with Bader charges (9 atoms, 8×8×8 k-mesh, spin-polarised): 19 s on 4 vCPUs (Intel Xeon)."]}}